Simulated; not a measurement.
{"formula": "C10H12N2O3", "space_group": "P2_1", "property": "relaxed structure and formation energy", "method": {"name": "r²SCAN+rVV10", "program": "dft", "known_error": "On molecular and organic crystals with hydrogen in our tests, none with a Hubbard U, it put 14 formation energies 0.1 eV per atom below their measured enthalpies, and made volumes 5% too small, on average. Its competing phases and elements may have used any of our builds. Put on one zero, their energies agreed within 0.13 meV per atom in nine of ten, but about one magnetic run in fifty ended in another state."}, "notes": ["The hull is built from a list of measured and predicted phases of these elements, in the same method. Most of those were relaxed by a learned potential and then loosely by DFT, which in a few left the potential's cell as it was.", "The formation energy leaves out zero-point energy, which matters with so much hydrogen, and in our tests those of compounds rich in N–H bonds lay 0.06 to 0.19 eV per atom below their measured enthalpies.", "The cohesive energy is relative to free atoms, and not to free molecules.", "An organic compound can lie far above the hull and still keep, since its bonds change only over high barriers.", "The groups are judged by their atoms' distances, and leave out bonds to metals.", "A label such as C1 counts that element's sites, in the structure's order.", "The formation energy is relative to graphite, H₂ molecules, O₂ molecules and N₂ molecules.", "Our list of phases has no other structure of this formula, so none was compared.", "In a crystal of molecules, the gap in r²SCAN+rVV10 was typically 35 to 45% narrower than by G₀W₀ in our tests."], "structure": {"cell": {"a": 6.11, "b": 6.008, "c": 14.292, "beta": 98.95}, "sites": [["C", "2a", 0.0109, 0, 0.4059], ["C", "2a", 0.0503, 0.9298, 0.7549], ["C", "2a", 0.0577, 0.8557, 0.6522], ["C", "2a", 0.0466, 0.9098, 0.1058], ["C", "2a", 0.0875, 0.7394, 0.8236], ["C", "2a", 0.0847, 0.0929, 0.1657], ["C", "2a", 0.1641, 0.3703, 0.9441], ["C", "2a", 0.2719, 0.7369, 0.6418], ["C", "2a", 0.2982, 0.6981, 0.8739], ["C", "2a", 0.3365, 0.515, 0.9338], ["H", "2a", 0.04, 1.003, 0.6065], ["H", "2a", 0.1112, 0.5073, 0.2441], ["H", "2a", 0.1761, 0.0586, 0.7727], ["H", "2a", 0.1918, 0.2277, 0.9908], ["H", "2a", 0.1812, 0.7972, 0.0977], ["H", "2a", 0.2493, 0.1238, 0.2044], ["H", "2a", 0.2715, 0.2098, 0.3886], ["H", "2a", 0.3268, 0.4074, 0.592], ["H", "2a", 0.3697, 0.7558, 0.442], ["H", "2a", 0.4332, 0.8103, 0.8655], ["H", "2a", 0.5011, 0.4849, 0.9726], ["H", "2a", 0.4811, 0.075, 0.5957], ["O", "2a", 0.101, 0.8269, 0.4383], ["O", "2a", 0.4595, 0.8162, 0.6592], ["O", "2a", 0.4761, 0.206, 0.5552], ["N", "2a", 0.1048, 0.1878, 0.3815], ["N", "2a", 0.2185, 0.5287, 0.6112]], "relaxed_in": "r²SCAN+rVV10", "before_relaxation": {"source": "a measured one from the Crystallography Open Database", "space_group": "P2_1", "cell": {"a": 6.229, "b": 6.244, "c": 14.475, "beta": 99.05}, "sites": [["C", "2a", 0.0191, 0, 0.4034], ["C", "2a", 0.0379, 0.9171, 0.7513], ["C", "2a", 0.0459, 0.8457, 0.6501], ["C", "2a", 0.058, 0.9237, 0.1089], ["C", "2a", 0.073, 0.7359, 0.8196], ["C", "2a", 0.0939, 0.0974, 0.1686], ["C", "2a", 0.146, 0.3916, 0.9412], ["C", "2a", 0.2559, 0.732, 0.6412], ["C", "2a", 0.2775, 0.7009, 0.8708], ["C", "2a", 0.312, 0.5261, 0.9309], ["H", "2a", 0.0267, 0.9698, 0.6082], ["H", "2a", 0.1023, 0.482, 0.2458], ["H", "2a", 0.1487, 0.0251, 0.7691], ["H", "2a", 0.1699, 0.277, 0.9825], ["H", "2a", 0.1705, 0.8296, 0.1027], ["H", "2a", 0.2325, 0.1214, 0.2014], ["H", "2a", 0.2498, 0.2003, 0.3895], ["H", "2a", 0.2993, 0.4338, 0.6067], ["H", "2a", 0.3872, 0.7436, 0.4312], ["H", "2a", 0.3911, 0.794, 0.8649], ["H", "2a", 0.45, 0.501, 0.9642], ["H", "2a", 0.4758, 0.0785, 0.6036], ["O", "2a", 0.1047, 0.831, 0.4322], ["O", "2a", 0.4417, 0.8086, 0.6575], ["O", "2a", 0.4763, 0.2135, 0.5681], ["N", "2a", 0.1115, 0.1818, 0.3833], ["N", "2a", 0.2053, 0.5312, 0.6134]]}}, "values": {"formation_energy_eV_per_atom": -0.335, "energy_above_hull_meV_per_atom": 133, "cohesive_energy_eV_per_atom": 4.9, "band_gap_eV": 4.38, "gap_is_direct": false, "least_direct_gap_eV": 4.43, "density_g_per_cm3": 1.33, "volume_Å3_per_atom": 9.6, "magnetic_order": "none", "covalent_groups_of_non_metals_per_formula_unit": {"C10H10N2O2": 1, "H2O": 1}, "dimensions_of_bonding": 0, "is_polar": true, "nearest_neighbours_Å": {"H–O": 0.97, "H–N": 1.02, "C–H": 1.08, "C–O": 1.23, "C–C": 1.39}, "neighbours": {"C1": "1 O at 1.23 Å and 2 N at 1.34 and 1.40 Å", "C2": "2 H at 1.09 Å (107° apart) and 2 C at 1.50 and 1.54 Å (C–C–C 112°)", "C3": "1 H at 1.10 Å, 1 N at 1.44 Å and 2 C at 1.52 and 1.54 Å", "C4, C6, C7, C9 and C10": "1 H at 1.08 to 1.09 Å and 2 C at 1.39 to 1.40 Å (C–C–C 120 to 121°)", "C5": "3 C (2 at 1.40 and 1 at 1.50 Å)", "C8": "1 O at 1.23 Å, 1 N at 1.35 Å (O–C–N 127°) and 1 C at 1.52 Å", "H1, H2, H3, H4, H5, H6, H10 and H11": "1 C at 1.08 to 1.10 Å", "H7": "1 N at 1.02 Å, facing 1 O at 1.98 Å (N–H···O 152°)", "H8": "1 N at 1.05 Å, facing 1 O at 1.65 Å (N–H···O 174°)", "H9": "1 O at 0.98 Å, facing 1 O at 1.69 Å (O–H···O 177°)", "H12": "1 O at 0.97 Å, facing 1 O at 1.82 Å (O–H···O 172°)", "O1 and O2": "1 C at 1.23 Å", "O3": "2 H at 0.97 and 0.98 Å (106° apart)", "N1 and N2": "1 H at 1.02 to 1.05 Å and 2 C at 1.34 to 1.44 Å (C–N–C 111 to 112°)"}, "lowest_mixture_of_other_formulas": [{"formula": "NH3·H2O", "space_group": "Pbca", "share_of_atoms": 0.518, "formation_energy_eV_per_atom": -0.675}, {"formula": "C", "share_of_atoms": 0.37}, {"formula": "H2O", "space_group": "R-3", "share_of_atoms": 0.111, "formation_energy_eV_per_atom": -1.067, "structure_is_from": "the Materials Project"}], "energy_above_that_mixture_meV_per_atom": 133}, "measured": ["Measured at 297 K: a = 6.229 Å, b = 6.244 Å, c = 14.475 Å and β = 99.05° (Delgado et al., Acta Crystallographica C, 2007; COD 2016105). The relaxed volume is 6.8% smaller. In the measured cell, the relaxed fractional coordinates put every atom but H within 0.19 Å of its measured place, and every H within 0.35 Å. A measured place of H is often rough, above all where it was found with X-rays, which hardly see H and put it too near the atom that it is bonded to."], "notes_on_the_results": {"notes": ["DFT reaches this structure both by itself and after a learned potential has taken the relaxation's first steps. No distortion of lower symmetry was looked for, except any that an order of spins or orbitals brings, so the crystal may be unstable against one.", "Its volume ends 7% smaller than in the measured structure from which it began. The calculation leaves out thermal and zero-point expansion.", "The strongest bonds, judged by their lengths, form separate C₁₀H₁₀O₂N₂ and H₂O groups, and the shortest contact between those is H–O at 1.65 Å. Between atoms other than H it is O–O at 2.67 Å.", "No moments survive from a start with parallel spins.", "The band gap is indirect, from the zone-boundary point k = (0.5, 0, −0.5) to the zone-boundary point k = (0.5, 0, 0). At their nearest, the two edges' k-points lie 0.22 Å⁻¹ apart. The least direct gap lies at a point near k = (0.43, 0, 0.26). Here k is in the reciprocal axes of the conventional cell."]}, "run_times": {"relaxation_and_ground_state": ["The learned potential PET-MAD, first guess at the structure, which DFT may not use (54 atoms): 29 s on 4 vCPUs (Intel Xeon).", "r²SCAN+rVV10 single point, 2 runs (54 atoms, 24 k-points, spin-polarised): 9 to 10 s each on 16 vCPUs (AMD EPYC).", "r²SCAN+rVV10 relaxation, 4 runs (54 atoms): from 27 s (18 k-points, 7 steps) to 53 s (24 k-points, 13 steps) on 16 vCPUs (Intel Xeon), summing to 2.4 min.", "r²SCAN+rVV10 single point with band energies, 3 runs (54 atoms, 24 k-points): from 7 s (bands at 11 k-points) to 29 s (bands at 53 k-points) on 16 vCPUs, summing to 49 s.", "Together these used 59 vCPU-minutes."]}}